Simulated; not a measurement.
{"formula": "Ba2ScPaO6", "space_group": "Fm-3m", "property": "band gap", "method": {"name": "HSE06, without phonons or spin–orbit coupling, but for the values that name the coupling", "program": "dft", "known_error": "In our three tests on gaps that end in an empty f level, HSE06 without spin–orbit coupling lay 0 to 1.1 eV above the measured optical gap."}, "notes": ["HSE06's band edges were sought on its k-mesh, at points where the ground state's bands lie at or near their edges, and where its own levels pointed to a narrower gap. So a place that symmetry doesn't fix is usually taken from those bands, and is only rough.", "The change that spin–orbit coupling makes to the gap is from HSE06 made self-consistent with it.", "Coordinates of k are in the reciprocal axes of the conventional cell.", "The remaining notes are on the crystal's structure and ground state.", "Few compounds of Pa have been made, so a missing competing phase is likelier than usual."], "values": {"band_gap_eV": 5.41, "gap_type": "indirect", "valence_top_at": "W", "conduction_bottom_at": "near k = (0.67, 0, 0)", "least_direct_gap_eV": 5.46, "least_direct_gap_at": "W", "band_gap_with_spin_orbit_eV": 5.1, "least_direct_gap_with_spin_orbit_eV": 5.17}, "structure": {"cell": {"a": 8.56}, "sites": [["Ba", "8c", 0.25, 0.25, 0.25], ["Sc", "4a", 0, 0, 0], ["Pa", "4b", 0.5, 0.5, 0.5], ["O", "24e", 0.2466, 0, 0]], "relaxed_in": "r²SCAN", "starting_structure": "a calculated one from the Materials Project"}, "ground_state": {"method": "r²SCAN", "program": "dft", "energy_above_hull_meV_per_atom": 5, "band_gap_eV": 3.82, "band_gap_with_spin_orbit_eV": 3.51, "magnetic_order": "none"}, "notes_on_the_results": {"notes": ["The remaining notes are on the crystal's structure and ground state.", "The crystal lies 5 meV per atom above another structure of this formula, one from our own calculations in space group I4/m."]}, "run_times": {"this_property": ["HSE06 single point with band energies, 2 runs (10 atoms, 3×3×3 k-mesh): 15 s (bands at 2 k-points) and 28 s (bands at 5 k-points) on 16 vCPUs (AMD EPYC).", "HSE06+SOC single point with band energies (10 atoms, 3×3×3 k-mesh, bands at 2 k-points): 76 s on 16 vCPUs (Intel Xeon 6975P-C).", "Together these used 32 vCPU-minutes."]}}